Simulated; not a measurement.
{"formula": "AlN", "space_group": "F-43m", "property": "point defect", "of": {"defect": "O on N's site"}, "method": {"name": "r²SCAN supercell at one k-point, searched from several starting structures in PBEsol, relaxed in VASP, given its energies by single points in our DFT code, corrected for its size, and set against HSE06's band edges", "program": "VASP 6.6.1 for the supercells' structures, with our DFT code for their energies, our DFT code for the band edges and the permittivity, and pydefect 0.10.1 for the correction", "known_error": "Twenty donors' levels were 0.15 eV from measured ones on average, but the seven deeper than 0.1 eV were 0.4 off and the worst 1.4; formation energies were 0.5 eV off for Schottky and Frenkel pairs, nearly all in halides, and a like calculation of neutral oxygen vacancies was 0.8 eV off. All those tests but the oxygen vacancies' had VASP's energies for the supercells, and not our DFT code's. The cells weren't relaxed again in our DFT code, which would usually change the energies only slightly."}, "notes": ["Charges from +1 to −1 were calculated, in a supercell of 72 atoms whose images lie 9.8 Å apart. There, at one mean-value k-point, away from Γ, VASP relaxed eight defect structures with PBEsol, and then, with r²SCAN, the best at each charge that the defect held. A relaxation stops, often at its first step in the second functional, once it is predicted to gain under 4 meV more in the first or 8 meV in the second, and that gain is counted. One that runs out of steps may have up to 50 meV left. The size correction (after Kumagai and Oba) uses a static permittivity of 8.0.", "Aligned by the mean electrostatic potential, HSE06's valence-band top lies 0.68 eV below r²SCAN's, and its conduction-band bottom 0.06 eV below r²SCAN's, whose gap is 3.93 eV with the supercell's settings. Unless it is said below, a deep level stays put while those edges move, so its depth changes by that edge's shift.", "The remaining notes are on the crystal's structure and ground state.", "The gap in r²SCAN is typically 20 to 30% too narrow, by our tests."], "caution": "Some of these results are doubtful; see the notes after them.", "structure": {"cell": {"a": 4.37}, "sites": [["Al", "4a", 0, 0, 0], ["N", "4c", 0.25, 0.25, 0.25]], "relaxed_in": "r²SCAN", "starting_structure": "a calculated one from the Materials Cloud three-dimensional crystals database, as copied in the data set Massive Atomic Diversity"}, "values": {"host_band_gap_eV": 4.55, "stable_charges": [1, 0], "transition_levels": [{"charges": "+1/0", "above_valence_band_eV": 4.47, "below_conduction_band_eV": 0.08, "kind": "shallow donor"}], "formation_energy_with_fermi_level_at_valence_band_top_eV": {"+1": -2.87, "0": 1.61}, "formation_energy_with_fermi_level_in_mid_gap_eV": -0.59, "growth_for_these_energies": {"favours_the_defect": "most", "chemical_potentials_from_elements_at_0_K_eV": {"O": -5.51, "N": -3.21}, "in_equilibrium_with": ["elemental Al", "solid Al₂O₃ from the Materials Project"]}}, "ground_state": {"method": "r²SCAN", "program": "our DFT code", "energy_above_hull_meV_per_atom": 24, "magnetic_order": "none"}, "notes_on_the_results": {"notes": ["The formation energies and levels are from single points in our DFT code with r²SCAN, at the same k-point, on the structures that VASP relaxed: the perfect cell's and the defect's at charges of +1 and −1. The elements' energies are our DFT code's too, as the chemical potentials are. The structures, the spins, the orbitals that decide which states count and the band masses are VASP's. So are r²SCAN's own gap and band edges above.", "The level (+1/0) is shallow: no deeper state of its electron was found by a search that began in PBEsol, and a hydrogen-like model with a calculated band mass of 0.37 free-electron masses binds it by roughly 0.079 eV.", "At a charge of +1, it has 4 Al at 1.96 Å, where N had 4 Al at 1.89 Å.", "At a charge of −1 the extra electrons spread widely from each of the search's usual starting structures that settled in PBEsol, whose conduction band lies too low. So three distorted starting structures were relaxed again at a k-point where that band lies 0.99 eV higher. The lowest structure that kept those electrons localised was relaxed in r²SCAN at the usual k-point, and kept them there too.", "With the Fermi level at the valence-band top, the formation energy is 7.31 eV at a charge of −1. By these runs that charge is never stable, and in a larger cell the defect may not keep it.", "N₂ and O₂ are taken as no richer than at 1000 K and 1 bar, and all else is at 0 K. With the Fermi level less than 2.87 eV above the valence-band top its energy is below zero, so it would form until it had pushed the Fermi level back.", "Only the nearest neighbours are listed, so longer bonds may be left out. HSE06 often makes so wide a gap too narrow, by a few tenths of an eV or, in the widest, by over 2 eV, so levels may lie further from one edge or both than is given, and one just inside the true gap may be missed. The edges' error also passes into the formation energies of charged states, and of those with a shallow or localised carrier.", "The remaining notes are on the crystal's structure and ground state.", "The crystal lies 24 meV per atom above another structure of this formula, a measured one (COD 9008860) in space group P6_3mc."]}, "run_times": {"this_property": ["Our DFT code, r²SCAN single point, 4 runs: from 3 s (2 atoms, 432 k-points) to 34 s (72 atoms, 1 k-point, charged cell) on 4 vCPUs (Intel Xeon), summing to 75 s.", "Our DFT code, HSE06 single point with band energies (2 atoms, 6×6×6 k-mesh, bands at 1 k-point): 2 s on 16 vCPUs (Intel Xeon).", "Our DFT code, r²SCAN single point with band energies (2 atoms, 10×10×10 k-mesh, bands at 4 k-points): 6 s on 4 vCPUs (Intel Xeon).", "Our DFT code, r²SCAN DFPT Γ-point phonons, permittivity and Born charges with their ground state (2 atoms, 432 k-points, further k-points of its own for the field's response): 6 s on 4 vCPUs (Intel Xeon).", "pydefect, finite-size charge corrections, 8 runs: 2 to 3 s each on 4 vCPUs (AMD EPYC), summing to 20 s.", "Its runs, timed or not, include those on the perfect crystal, and any on an element, but not those behind its hull of competing phases."]}}